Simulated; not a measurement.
{"formula": "LaIn2", "space_group": "Imma", "property": "surface energy and work function", "of": {"face": "(1 0 1)", "termination": "2 In, with La at 1.19 Å beneath it as cut"}, "method": {"name": "r²SCAN on a slab", "program": "dft", "known_error": "In our r²SCAN tests on four faces of Fe and Ni, work functions were 0.25 to 1.0 eV too low, and Fe's mean surface energy matched measurement; other magnets' are untested."}, "notes": ["The slab was started in the crystal's magnetic order, and no other was tried at the face.", "The surface stress is rough: in our test on one face of a metal, it went from 0.8 to 1.9 N/m with the mesh and the thickness.", "The slab is bare and stoichiometric. A learned potential (PET-OMat) chose its cut and starting positions, from which r²SCAN relaxed it. A reconstruction may have been missed, and no other thickness was tried."], "caution": "The crystal's structure or ground state is in some doubt; see the notes after the results.", "structure": {"cell": {"a": 4.778, "b": 7.75, "c": 9.219}, "sites": [["La", "4e", 0, 0.25, 0.0597], ["In", "8h", 0, 0.0536, 0.6597]], "relaxed_in": "r²SCAN", "starting_structure": "a calculated one from the Materials Project", "slab": {"atoms": 18, "thickness_A": 12.7, "surface_cell": {"a": 6.48, "b": 6.48, "gamma": 106.5}}}, "values": {"surface_energy_J_per_m2": 0.98, "work_function_eV": 4.29, "tensile_surface_stress_averaged_over_directions_N_per_m": 1.4, "outer_atoms_move_out_from_slab_middle_A": {"In": 0.0}}, "ground_state": {"method": "r²SCAN", "program": "dft", "energy_above_hull_meV_per_atom": 0, "magnetic_order": "ferromagnetic"}, "notes_on_the_results": {"notes": ["The cut breaks 19.9 La–In (3.48 Å) and 9.9 In–In (2.91 to 3.06 Å) bonds per nm², for the two new faces together.", "Another cut of this face gives 0.96 J/m².", "The remaining notes are on the crystal's structure and ground state.", "Learned potentials relaxed some other structures of this formula and put them higher, and DFT didn't calculate them, so one may still be lower.", "DFT often gives a metal weak moments that the real one lacks, so this one's may not be real."]}, "run_times": {"this_property": ["The learned potential PET-OMat, first guess at the structure, which DFT may not use (6 atoms): 13 s on 4 vCPUs (Intel Xeon).", "The learned potential PET-OMat, screening and relaxations of candidate slabs, 4 runs (at most 96 atoms): from 23 s (1 face) to 77 s (12 faces) on 16 vCPUs, summing to 2.5 min.", "r²SCAN relaxation in a fixed cell, 6 runs (spin-polarised, cell with vacuum): from 47 s (18 atoms, 40 k-points, 5 steps) to 3.3 min (12 atoms, 64 k-points, 14 steps) on 16 vCPUs, summing to 11 min.", "r²SCAN single point, 9 runs: from 26 s (12 atoms, 144 k-points, cell with vacuum) to 3.2 min (6 atoms, 1,584 k-points, spin-polarised) on 16 vCPUs (Intel Xeon), summing to 14 min.", "Together these used 7.1 vCPU-hours.", "These runs were for 5 cuts of its faces together."]}}